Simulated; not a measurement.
{"material": "amorphous Si₉₀Ge₁₀ oxide", "family": "silicate glasses and oxynitrides", "design": {"base": "Si", "second": "Ge", "second_percent": 10, "third": null, "third_percent": 0, "fourth": null, "fourth_percent": 0, "nitrogen": 0}, "nominal_atomic_percent": {"Ge": 3.33, "O": 66.67, "Si": 30.0}, "method": "One cell of this glass, which learned potentials quenched from the melt and DFT then relaxed. One cell's values scatter about the glass's. Springs kept the hot anions from pairing. So fast a quench leaves more disorder than a real glass has, and the composition may really crystallise or unmix. VASP then calculated the cells in r²SCAN+rVV10 at one k-point, without spin. A cell counts as relaxed if no force is over 0.15 eV/Å. A learned potential proposes how the ions follow a strain or a field, and directions in which it slides are pinned. That can leave one cell's modulus a fifth too high. The moduli are Voigt's averages, an upper bound. Neighbours are counted within 1.32 times the cation's usual distance to its three nearest anions, and their means are over the cations. The mean bond length averages each kind of bond's median. The formation energy is from the elements' crystals and molecules, whose runs had their own cutoff and k-meshes, with no correction. The electrons' responses are plain r²SCAN's. The spectrum is of independent electrons on a finer mesh, with the empty bands raised by HSE06's shift. Tauc's line is fitted where α is 30,000 to 100,000 per cm, and no gap is given where it ends well below the cells' lowest transitions. The index is at 633 nm, from ε∞ in a finite field, with that spectrum's dispersion.", "check_against_measurements": {"summary": "Against measurements on dense films and bulk glasses of oxides and oxynitrides, this method's mean error, and its root-mean-square error in a change, were: density 1% low and 5% (45 cases); Young's modulus 18% low and 21% (29 cases); index 1% high and 3% (34 cases); dielectric constant κ 3% low and 37% (76 cases); Tauc gap 13% low and 23% (31 cases, and 1 with no value). Over amorphous materials of all sorts, they were 1% high and 2% for 50 bond lengths, and 1% high and 13% for 53 coordination numbers. No formation energy or thermal conductivity was compared.", "properties": {"density": {"bar": "met", "least_change_taken_as_resolved": "12%"}, "Young's modulus": {"bar": "missed, with an error in a change of 21% (23% among films), against a bar of 11% and 64% for predicting no change", "least_change_taken_as_resolved": "26%"}, "refractive index": {"bar": "missed, with an error in a change of 4.1% among films, against a bar of 3.5% and 19% for predicting no change", "least_change_taken_as_resolved": "7%"}, "dielectric constant κ": {"bar": "missed, with an error in a change of 37% (45% among films), against a bar of 15% and 90% for predicting no change", "least_change_taken_as_resolved": "57%"}, "Tauc gap": {"bar": "missed, with an error in a change of 23%, against a bar of 9% and 39% for predicting no change", "least_change_taken_as_resolved": "26%"}, "mean bond length": {"bar": "missed, with an error in a change of 2.7% among films, against a bar of 2% and 22% for predicting no change", "least_change_taken_as_resolved": "4%"}, "mean coordination number": {"bar": "missed, with an error in a change of 13% (15% among films), against a bar of 10% and 69% for predicting no change", "least_change_taken_as_resolved": "17%"}}}, "atoms_in_the_cell": {"Ge": 3, "O": 66, "Si": 30}, "density_g_per_cm3": 2.439, "youngs_modulus_gpa": 70.371, "mean_coordination": 4.0, "mean_bond_length_angstrom": 1.633, "formation_energy_ev_per_atom": -2.856, "static_dielectric_constant": 3.944, "refractive_index": 1.49, "tauc_gap_ev": 6.809, "bulk_modulus_gpa": 36.559, "shear_modulus_gpa": 29.839, "electronic_dielectric_constant": 2.196, "hse06_gap_between_levels_at_gamma_ev": 6.837, "failures": [], "structure_from_the_learned_potential": {"cubic_cell_side_angstrom": 11.336, "positions_angstrom": {"Ge": [[10.786, 3.297, 0.367], [7.848, 6.773, 4.246], [3.823, 2.695, 10.964]], "O": [[2.799, 2.062, 9.692], [11.079, 0.49, 3.362], [3.839, 6.233, 4.442], [10.186, 2.218, 1.589], [0.404, 11.154, 9.778], [8.533, 8.174, 9.789], [3.08, 2.307, 1.168], [2.894, 4.526, 2.538], [0.646, 1.791, 8.127], [9.783, 2.884, 4.064], [8.868, 6.897, 5.643], [2.055, 3.967, 7.946], [0.405, 6.765, 0.039], [4.461, 3.66, 4.424], [9.599, 0.662, 8.664], [6.191, 7.147, 4.627], [5.522, 2.273, 10.997], [8.182, 5.146, 3.64], [7.115, 2.901, 4.478], [2.076, 6.373, 6.733], [7.557, 0.025, 7.273], [2.045, 7.886, 2.522], [9.234, 7.251, 0.769], [11.057, 5.351, 6.191], [10.673, 2.368, 10.269], [2.982, 1.591, 7.077], [7.186, 0.491, 9.838], [1.015, 2.683, 2.991], [4.993, 11.162, 11.332], [0.717, 7.149, 4.603], [5.953, 10.166, 2.248], [10.352, 9.486, 11.184], [3.147, 7.076, 10.951], [9.488, 6.437, 8.006], [8.45, 10.719, 3.0], [3.98, 5.645, 8.377], [1.084, 3.861, 0.653], [4.281, 8.647, 9.051], [8.744, 4.347, 6.093], [1.88, 4.65, 4.862], [10.169, 9.925, 4.799], [11.104, 8.976, 2.73], [1.48, 6.262, 9.179], [10.917, 8.638, 8.78], [6.413, 9.042, 7.616], [7.892, 9.54, 0.657], [3.349, 10.106, 1.873], [4.4, 10.675, 7.244], [5.908, 3.723, 6.598], [7.251, 0.736, 1.048], [11.062, 6.301, 2.403], [5.163, 1.393, 5.599], [5.292, 1.758, 8.184], [9.907, 4.797, 0.399], [7.547, 9.737, 5.273], [5.026, 8.643, 0.339], [8.939, 9.035, 7.336], [5.55, 6.56, 10.205], [4.053, 8.778, 3.989], [4.376, 8.075, 6.411], [1.654, 10.1, 3.976], [6.096, 4.236, 9.117], [8.464, 8.159, 3.383], [7.767, 2.485, 8.182], [1.513, 8.855, 10.335], [3.972, 4.414, 10.704]], "Si": [[0.536, 7.552, 3.038], [4.807, 9.117, 7.584], [2.147, 2.378, 8.223], [4.509, 7.789, 10.43], [4.467, 0.946, 7.017], [4.911, 5.194, 9.629], [3.311, 4.757, 4.089], [4.784, 10.017, 1.131], [8.984, 8.617, 11.285], [4.644, 7.561, 4.889], [7.433, 10.626, 1.764], [10.478, 6.241, 0.878], [9.451, 8.015, 8.461], [2.774, 9.228, 3.114], [6.248, 0.842, 11.106], [1.092, 5.891, 5.557], [7.617, 9.8, 6.88], [2.02, 3.335, 1.877], [1.629, 7.232, 10.457], [8.49, 3.788, 4.56], [2.399, 5.544, 8.074], [5.657, 2.906, 5.215], [9.53, 5.723, 6.531], [10.829, 2.069, 3.072], [0.116, 9.582, 9.999], [8.025, 0.924, 8.523], [8.697, 9.595, 4.151], [11.009, 1.163, 9.244], [6.268, 3.072, 8.032], [0.032, 10.272, 3.726]]}}, "structure_relaxed_by_dft": {"cubic_cell_side_angstrom": 11.295, "positions_angstrom": {"Ge": [[10.734, 3.274, 0.35], [7.829, 6.75, 4.219], [3.803, 2.686, 10.902]], "O": [[2.771, 2.034, 9.644], [11.045, 0.479, 3.361], [3.829, 6.197, 4.433], [10.15, 2.184, 1.572], [0.42, 11.126, 9.751], [8.492, 8.168, 9.763], [3.079, 2.293, 1.156], [2.877, 4.531, 2.502], [0.63, 1.792, 8.067], [9.755, 2.875, 4.045], [8.865, 6.878, 5.606], [2.076, 3.959, 7.907], [0.385, 6.741, 0.043], [4.435, 3.617, 4.375], [9.565, 0.623, 8.612], [6.18, 7.111, 4.64], [5.51, 2.294, 10.938], [8.159, 5.124, 3.606], [7.091, 2.871, 4.439], [2.068, 6.36, 6.705], [7.503, 0.015, 7.234], [2.036, 7.842, 2.504], [9.181, 7.232, 0.778], [11.017, 5.309, 6.188], [10.605, 2.362, 10.201], [2.969, 1.578, 7.027], [7.167, 0.489, 9.801], [1.012, 2.68, 2.965], [4.973, 11.147, 0.001], [0.705, 7.118, 4.592], [5.924, 10.178, 2.266], [10.314, 9.468, 11.162], [3.145, 7.041, 10.958], [9.436, 6.41, 7.989], [8.429, 10.708, 3.008], [3.992, 5.664, 8.332], [1.082, 3.838, 0.615], [4.254, 8.608, 9.045], [8.69, 4.332, 6.066], [1.87, 4.616, 4.841], [10.135, 9.872, 4.799], [11.058, 8.941, 2.712], [1.496, 6.247, 9.16], [10.886, 8.604, 8.772], [6.391, 8.976, 7.604], [7.848, 9.535, 0.666], [3.318, 10.079, 1.864], [4.387, 10.624, 7.239], [5.874, 3.705, 6.55], [7.23, 0.777, 1.056], [11.01, 6.257, 2.403], [5.154, 1.359, 5.566], [5.269, 1.755, 8.153], [9.852, 4.771, 0.4], [7.503, 9.675, 5.25], [5.024, 8.627, 0.368], [8.918, 9.007, 7.31], [5.55, 6.541, 10.198], [4.055, 8.734, 3.963], [4.344, 8.041, 6.398], [1.653, 10.038, 3.984], [6.085, 4.231, 9.068], [8.43, 8.138, 3.348], [7.749, 2.474, 8.134], [1.524, 8.829, 10.334], [3.935, 4.405, 10.629]], "Si": [[0.526, 7.514, 3.027], [4.785, 9.066, 7.577], [2.136, 2.368, 8.171], [4.501, 7.762, 10.429], [4.453, 0.93, 6.986], [4.908, 5.19, 9.589], [3.296, 4.731, 4.058], [4.763, 10.008, 1.143], [8.94, 8.605, 11.262], [4.631, 7.524, 4.881], [7.408, 10.627, 1.775], [10.417, 6.213, 0.881], [9.418, 7.989, 8.442], [2.767, 9.183, 3.102], [6.233, 0.864, 11.064], [1.084, 5.858, 5.538], [7.582, 9.745, 6.856], [2.014, 3.325, 1.851], [1.632, 7.204, 10.449], [8.458, 3.769, 4.529], [2.41, 5.537, 8.045], [5.633, 2.875, 5.17], [9.492, 5.697, 6.514], [10.792, 2.052, 3.059], [0.129, 9.556, 9.985], [7.995, 0.911, 8.477], [8.664, 9.56, 4.138], [10.965, 1.155, 9.189], [6.251, 3.066, 7.986], [0.037, 10.224, 3.724]]}}, "run_times": ["melt and quench on the learned potential PET-MAD-S 1.6, 6 runs (99 to 102 atoms): 3,213 to 9,575 s each on 4 vCPUs (AMD EPYC, Intel Xeon).", "r²SCAN+rVV10 relaxation in VASP, 6 runs (99 to 102 atoms): 372 to 857 s each on 16 vCPUs (AMD EPYC, Intel Xeon).", "r²SCAN response to a field in VASP, 4 runs (99 to 102 atoms): 857 to 1,928 s each on 16 vCPUs (AMD EPYC, Intel Xeon).", "r²SCAN response to a field in VASP (again, by damped steps, as the Born charges had missed their sum rule), 3 runs (99 to 102 atoms): 2,277 to 3,435 s each on 16 vCPUs (AMD EPYC).", "r²SCAN+rVV10 force constants in VASP, 4 runs (99 to 102 atoms): 1,037 to 1,631 s each on 16 vCPUs (AMD EPYC, Intel Xeon).", "r²SCAN+rVV10 elastic constants in VASP, 6 runs (99 to 102 atoms): 1,456 to 2,350 s each on 16 vCPUs (AMD EPYC, Intel Xeon).", "HSE06 levels in VASP, 4 runs (99 to 102 atoms): 140 to 184 s each on 16 vCPUs (AMD EPYC, Intel Xeon).", "r²SCAN optical spectrum in VASP, 4 runs (99 to 102 atoms): 496 to 664 s each on 16 vCPUs (AMD EPYC, Intel Xeon)."]}